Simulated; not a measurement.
{"formula": "Y2Ti2O7", "space_group": "Cmc2_1", "property": "lattice thermal conductivity", "of": {"temperature_K": 300}, "method": {"name": "harmonic phonons by finite displacements in r²SCAN", "program": "Our DFT code for the forces and phonopy 4.13 for the interpolation, with our own scripts for the force constants and sums", "known_error": "In our tests of r²SCAN, 11 of 136 crystals with a measured structure had an imaginary mode, and in 7 crystals whose lowest mode was at 20i to 73i cm⁻¹, VASP's lay within 9 cm⁻¹ of it."}, "notes": ["Wavevectors q are in the reciprocal axes of the conventional cell.", "The remaining notes are on the crystal's structure and ground state.", "In a wide-gap oxide of Ti, V, Nb, Ta, Mo or W, the gap in r²SCAN is typically 0 to 15% below the measured edge of absorption, by our tests."], "caution": "The crystal's structure or ground state is in some doubt; see the notes after the results.", "structure": {"cell": {"a": 3.704, "b": 25.003, "c": 5.611}, "sites": [["Y", "4a", 0, 0.0472, 0], ["Y", "4a", 0, 0.206, 0.4433], ["Ti", "4a", 0, 0.3377, 0.5011], ["Ti", "4a", 0, 0.4338, 0.0271], ["O", "4a", 0, 0.046, 0.5845], ["O", "4a", 0, 0.1476, 0.0683], ["O", "4a", 0, 0.2771, 0.707], ["O", "4a", 0, 0.2982, 0.235], ["O", "4a", 0, 0.3711, 0.8945], ["O", "4a", 0, 0.4113, 0.3652], ["O", "4a", 0, 0.4789, 0.7551]], "relaxed_in": "r²SCAN", "starting_structure": "a guess, made by putting other elements into another crystal's structure, and relaxing or resizing it with learned potentials"}, "values": {"conductivity_W_per_m_K": null}, "ground_state": {"method": "r²SCAN", "program": "our DFT code", "energy_above_hull_meV_per_atom": 61, "magnetic_order": "none"}, "notes_on_the_results": {"notes": ["No conductivity was calculated, since the Boltzmann equation needs every phonon to be real.", "There are imaginary modes at 2 of the 6 wavevectors that were calculated. The lowest calculated mode is 90i cm⁻¹ at q = (1/2, 1/2, 0). It has 77% of its kinetic energy on O and 20% on Y. O moves furthest. So the crystal would distort at 0 K, unless zero-point motion prevents it. Heat can make such a structure stable, which harmonic phonons can't show.", "The remaining notes are on the crystal's structure and ground state.", "The crystal lies 61 meV per atom above another structure of this formula, one built by analogy with a form of Nd₂Ti₂O₇, in space group P2_1.", "Another structure of this formula, a measured one (COD 4030878) in space group Fd-3m, lies 52 meV per atom below the crystal."]}, "run_times": {"this_property": ["Our DFT code, r²SCAN single point, 45 runs (22 atoms, 48 k-points): 40 to 75 s each on 4 vCPUs (Intel Xeon), summing to 45 min.", "Our DFT code, r²SCAN single point, 132 runs (44 atoms, 24 k-points): 10 to 73 s each on 16 vCPUs, summing to 66 min.", "Our DFT code, r²SCAN DFPT permittivity and Born charges with their ground state (22 atoms, 48 k-points, further k-points of its own for the field's response): 31 s on 16 vCPUs (Intel Xeon).", "phonopy, phonon spectrum and thermal properties from given force constants (22 atoms): 17 s on 4 vCPUs (Intel Xeon).", "phonopy, phonon density of states from given force constants (22 atoms): 5 s on 4 vCPUs (Intel Xeon).", "Together these used 21 vCPU-hours."]}}